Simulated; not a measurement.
{"formula": "Fe4CoIr5", "space_group": "Pmmm", "property": "plasma frequency and Fermi velocity", "method": {"name": "r²SCAN", "program": "The DFT code and BoltzTraP2 26.3.1", "known_error": "In our tests on 28 metals, its plasma frequencies missed the measured ones by 13% in the median and were mostly too high, most of all in the magnets Fe and FeSn, at 1.7 and 2.6 times the measured."}, "notes": ["BoltzTraP2 interpolated the bands from 2440 irreducible k-points. The sums over the Fermi surface are at 300 K, without spin–orbit coupling. The plasma frequency is Drude's, unscreened. All electrons are taken to have one mean free path λ, which isn't calculated. Correlations that make electrons heavier are left out.", "These are the figures of the magnetic order that is given, and can change much with that order.", "The remaining notes are on the crystal's structure and ground state.", "r²SCAN puts the magnetic metals Cr, Fe and Co too low in energy beside many of their compounds, so one that has been made can seem unstable, most of all where that element is among its competing phases.", "r²SCAN can give a metal moments that are too large, or that the real one lacks, and can choose the wrong order."], "structure": {"cell": {"a": 2.786, "b": 3.421, "c": 13.89}, "sites": [["Fe", "2q", 0, 0, 0.1944], ["Fe", "2q", 0, 0, 0.3982], ["Co", "1a", 0, 0, 0], ["Ir", "1h", 0.5, 0.5, 0.5], ["Ir", "2t", 0.5, 0.5, 0.0983], ["Ir", "2t", 0.5, 0.5, 0.2985]], "relaxed_in": "r²SCAN", "starting_structure": "a calculated one from the Alexandria database"}, "values": {"plasma_frequency_eV": 4.09, "rms_fermi_velocity_1e5_m_per_s": 4.25, "resistivity_times_mean_free_path_1e-16_ohm_m2": 13.7, "lowest_plasma_frequency_eV": 3.28, "highest_plasma_frequency_eV": 4.6, "resistivity_times_mean_free_path_along_best_axis_1e-16_ohm_m2": 12.0, "resistivity_times_mean_free_path_along_worst_axis_1e-16_ohm_m2": 18.8}, "ground_state": {"method": "r²SCAN", "program": "dft", "energy_above_hull_meV_per_atom": 28, "magnetic_order": "antiferromagnetic"}, "notes_on_the_results": {"notes": ["The plasma frequency is 4.60 eV along c, 4.26 along b and 3.28 along a, with a root mean square of 4.09. On their own k-mesh, these sums have 0.47 states per eV and atom at the Fermi level.", "The resistivity times λ is 12.0 × 10⁻¹⁶ Ω m² along b, 12.3 along c and 18.8 along a, with a harmonic mean of 13.7.", "The remaining notes are on the crystal's structure and ground state.", "The crystal's relaxation began in space group P4/mmm with 10 atoms in the primitive cell, and didn't keep that symmetry."]}, "run_times": {"this_property": ["r²SCAN single point with band energies, 25 runs (20 atoms, 360 k-points, spin-polarised): from 34 s (bands at 64 k-points) to 4.5 min (bands at 160 k-points) on 16 vCPUs, summing to 44 min.", "BoltzTraP2, band interpolation and Boltzmann transport, 5 runs (20 atoms, 30 bands): from 4 s (64 irreducible k-points) to 42 s (2,440 irreducible k-points) on 4 vCPUs (Intel Xeon), summing to 71 s.", "Together these used 12 vCPU-hours."]}}